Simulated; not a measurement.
{"formula": "Pb4(CO3)Cl6·H2O", "space_group": "P2_1/m", "property": "vacancy", "of": {"defect": "Cl vacancy", "site": ["Cl", "2e", 0.7576, 0.25, 0.1043], "charge": 0}, "method": {"name": "r²SCAN+rVV10 supercell, relaxed in a fixed cell", "program": "dft", "known_error": "In 25 pure metals the vacancy's energy was 0.3 eV from the measured one on average and up to 1.1 eV off, and five vacancies other than O's in compounds with a gap were 0.2 to 1.1 eV too low; no alloy or metallic compound was checked, and of magnetic compounds only two oxides, whose O vacancies were 0.3 and 0.9 eV too high."}, "notes": ["It is in a supercell of 102 atoms that repeats every 10.1 Å.", "In the compound the chemical potential of Cl is at most its element's, and wherever it is lower, the vacancy costs less by as much.", "Only the neutral defect was calculated, though in a crystal with a gap a charged one may cost less.", "An element's sites are numbered in the order in which the structure lists them.", "The values leave out spin–orbit coupling.", "The remaining notes are on the crystal's structure and ground state.", "The gap in r²SCAN+rVV10 is typically 20 to 30% too narrow, by our tests.", "With spin–orbit coupling a gap in r²SCAN+rVV10 is usually too narrow, so it needn't be nearer the real one than the gap without."], "structure": {"cell": {"a": 4.176, "b": 9.162, "c": 16.496, "beta": 91.68}, "sites": [["Pb", "2e", 0.2406, 0.25, 0.4631], ["Pb", "2e", 0.2498, 0.25, 0.9856], ["Pb", "4f", 0.3065, 0.5119, 0.7675], ["H", "4f", 0.258, 0.6667, 0.3976], ["C", "2e", 0.9097, 0.25, 0.7446], ["O", "2e", 0.173, 0.25, 0.7883], ["O", "2e", 0.7466, 0.25, 0.5655], ["O", "4f", 0.2094, 0.6273, 0.2788], ["Cl", "2e", 0.2143, 0.25, 0.2821], ["Cl", "2e", 0.7576, 0.25, 0.1043], ["Cl", "4f", 0.2606, 0.5495, 0.0863], ["Cl", "4f", 0.2666, 0.5296, 0.5869]], "relaxed_in": "r²SCAN+rVV10", "starting_structure": "a measured one from the Crystallography Open Database"}, "values": {"formation_energy_with_its_atom_put_in_its_element_eV": 3.42, "the_same_with_no_atom_moved_eV": 3.73, "element_as": "Cl₂ molecules", "change_of_net_moment_muB": 1.0}, "ground_state": {"method": "r²SCAN+rVV10", "program": "dft", "energy_above_hull_meV_per_atom": 0, "magnetic_order": "none"}, "notes_on_the_results": {"notes": ["Of the sites that DFT relaxed, the cheapest is Cl2.", "Relaxing moves the nearest atoms: 4 Pb by between 0.55 Å inwards and 0.02 Å outwards.", "The crystal's gap in r²SCAN+rVV10 is 3.93 eV, and the vacancy leaves 1.0 electrons in it, about 2.4 eV above the valence band, and 1.0 empty states in it, about 3.3 eV above the valence band.", "A learned potential (PET-OMat) gave DFT its first guesses, and found no other low minimum by pushing the atoms around this vacancy. From the undistorted crystal, DFT reached the same energy. Also relaxed: Cl3, 0.33 eV higher (its largest move is Pb's 0.51 Å and its highest filled level lies about 2.6 eV above the valence band); Cl4, 0.49 eV higher (its largest move is Pb's 0.64 Å and its highest filled level lies about 2.5 eV above the valence band); Cl1, 0.56 eV higher (its largest move is Pb's 0.55 Å and its highest filled level lies about 2.5 eV above the valence band)."]}, "run_times": {"this_property": ["The learned potential PET-OMat, relaxations of a supercell with a vacancy (101 atoms, 4 defect positions): 7.5 min on 16 vCPUs (AMD EPYC).", "r²SCAN+rVV10 relaxation in a fixed cell, 17 runs (4 k-points): from 54 s (101 atoms, 9 steps) to 2.8 min (101 atoms, spin-polarised, 10 steps) on 16 vCPUs, summing to 29 min.", "r²SCAN+rVV10 single point, 26 runs: from 14 s (34 atoms, 36 k-points) to 1.7 min (101 atoms, 12 k-points, spin-polarised) on 16 vCPUs, summing to 20 min.", "r²SCAN+rVV10 single point (34 atoms, 12 k-points): 19 s on 4 vCPUs (AMD EPYC).", "Together these used 15 vCPU-hours.", "Its runs, timed or not, include those on the perfect crystal, but not any shared ones behind its element's energy."]}}